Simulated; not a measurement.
{"series": "Loss of X from ZrCl2X2 as a radical, in the gas", "what_changes": "the ligand X", "about": "These values are gathered from the members' own records, and the series may have further members that aren't given here. A pair of members is compared in the methods that have both. The methods disagree on it if two put it in opposite orders, each by more than any stated margin, and it's otherwise too close to tell if one is within that margin. Signs are counted likewise. A percentage is null where the mean size is within the margin. Agreement between methods doesn't show that they're right.", "quantities": [{"quantity": "the reaction's enthalpy at 298 K, in kJ/mol", "methods_and_checks": ["Single points, in Gaussian bases, on PBE0-D3(BJ) structures, with shared vibrational and spin–orbit terms. CCSD(T) is in a triple-zeta basis, with MP2's correction to quadruple zeta. A member may never have been made. The check that follows covers only the members that are marked as within it. On 30 measured transition metals' bond enthalpies (nearly all to F, Cl or methyl, and none of them to Zr or Hf), ωB97M-V is off by a mean of 18 kJ/mol (4.8%), and passes the marks that were set beforehand."], "members": [{"member": "ZrCp2Cl2 (X = Cp)", "ωB97M-V": 370.3, "PBE0-D3(BJ)": 361.1, "r²SCAN-D4": 349.2, "ωB97M(2)": 384.2, "CCSD(T)": 377.8}, {"member": "ZrF2Cl2 (X = F)", "ωB97M-V": 635.8, "PBE0-D3(BJ)": 624.5, "r²SCAN-D4": 639.3, "ωB97M(2)": 634.0, "CCSD(T)": 633.8}, {"member": "ZrCl2(NH2)2 (X = NH2, amido)", "ωB97M-V": 413.5, "PBE0-D3(BJ)": 403.8, "r²SCAN-D4": 398.1, "ωB97M(2)": 414.4, "CCSD(T)": 411.0}, {"member": "ZrCl2(NMe2)2 (X = NMe2, dimethylamido)", "ωB97M-V": 369.0, "PBE0-D3(BJ)": 359.2, "r²SCAN-D4": 350.8, "ωB97M(2)": 376.9, "CCSD(T)": 377.7}, {"member": "ZrCl2(OH)2 (X = OH, hydroxo)", "ωB97M-V": 523.2, "PBE0-D3(BJ)": 510.7, "r²SCAN-D4": 514.3, "ωB97M(2)": 524.3, "CCSD(T)": 522.9}, {"member": "ZrCl2(OiPr)2 (X = OiPr, isopropoxo)", "ωB97M-V": 486.8, "PBE0-D3(BJ)": 473.9, "r²SCAN-D4": 470.5, "ωB97M(2)": 493.9, "CCSD(T)": 498.2}], "agreement": {"margin": 4.0, "all methods": {"on_each_member's_sign": {"agree": 6, "disagree": 0}, "on_each_pair's_order": {"agree": 14, "disagree": 0, "too_close_to_tell": 1}}, "PBE0-D3(BJ) against ωB97M-V": {"on_each_member's_sign": {"agree": 6, "disagree": 0}, "on_each_pair's_order": {"agree": 14, "disagree": 0, "too_close_to_tell": 1}, "mean_difference": -10.9, "mean_absolute_difference_as_percent_of_the_mean_size": 2.3, "mean_absolute_difference_in_changes_between_members_as_percent_of_their_mean_size": 1.5}, "r²SCAN-D4 against ωB97M-V": {"on_each_member's_sign": {"agree": 6, "disagree": 0}, "on_each_pair's_order": {"agree": 14, "disagree": 0, "too_close_to_tell": 1}, "mean_difference": -12.7, "mean_absolute_difference_as_percent_of_the_mean_size": 3.0, "mean_absolute_difference_in_changes_between_members_as_percent_of_their_mean_size": 8.1}, "ωB97M(2) against ωB97M-V": {"on_each_member's_sign": {"agree": 6, "disagree": 0}, "on_each_pair's_order": {"agree": 14, "disagree": 0, "too_close_to_tell": 1}, "mean_difference": 4.85, "mean_absolute_difference_as_percent_of_the_mean_size": 1.2, "mean_absolute_difference_in_changes_between_members_as_percent_of_their_mean_size": 5.7}, "CCSD(T) against ωB97M-V": {"on_each_member's_sign": {"agree": 6, "disagree": 0}, "on_each_pair's_order": {"agree": 14, "disagree": 0, "too_close_to_tell": 1}, "mean_difference": 3.8, "mean_absolute_difference_as_percent_of_the_mean_size": 1.2, "mean_absolute_difference_in_changes_between_members_as_percent_of_their_mean_size": 5.9}}}, {"quantity": "the length of the bond that breaks, in Å", "methods_and_checks": ["Relaxed in PBE0-D3(BJ), in the DFT code. On 33 measured gas-phase bond lengths, PBE0-D3(BJ) is off by a mean of 0.009 Å (0.5%), and passes the marks that were set beforehand."], "members": [{"member": "ZrF2Cl2 (X = F)", "PBE0-D3(BJ)": 1.878}, {"member": "ZrCl2(NH2)2 (X = NH2, amido)", "PBE0-D3(BJ)": 2.008}, {"member": "ZrCl2(NMe2)2 (X = NMe2, dimethylamido)", "PBE0-D3(BJ)": 1.999}, {"member": "ZrCl2(OH)2 (X = OH, hydroxo)", "PBE0-D3(BJ)": 1.891}, {"member": "ZrCl2(OiPr)2 (X = OiPr, isopropoxo)", "PBE0-D3(BJ)": 1.884}]}]}